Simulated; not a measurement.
{"formula": "Li4Sn3S8", "space_group": "R-3m", "property": "Bader charges", "method": {"name": "r²SCAN, with Bader's analysis of the density", "program": "our DFT code", "known_error": "In our tests on over 100 crystals, our DFT code's and VASP's mean charges of an element differed by 0.01 e in the median, and by about 0.3 e at most, in perchlorates, where our DFT code's match a calculation with all the electrons."}, "notes": ["Sites are numbered by element in the order of the structure's list, and are given only where an element's atoms differ by 0.05 e or more.", "A Bader charge is not an oxidation state: in a salt it's usually smaller, and in an alloy it also counts how the atoms share the space.", "Our own script averages the atoms' charges, and gives any maximum of the density on a bond between two like atoms of a non-metal or metalloid to those atoms.", "The values leave out spin–orbit coupling.", "The remaining notes are on the crystal's structure and ground state.", "The gap in r²SCAN is typically 20 to 30% too narrow, by our tests."], "values": {"mean_charges_e": {"Li": 0.89, "Sn": 1.73, "S": -1.1}, "charges_of_unlike_sites_e": {"S1": -1.02, "S2": -1.12}, "mean_basin_volumes_Å3": {"Li": 3.8, "Sn": 14.3, "S": 30.8}}, "structure": {"cell": {"a": 7.394, "c": 19.313}, "sites": [["Li", "3a", 0, 0, 0], ["Li", "3b", 0, 0, 0.5], ["Li", "6c", 0, 0, 0.3666], ["Sn", "9d", 0.5, 0, 0.5], ["S", "6c", 0, 0, 0.2422], ["S", "18h", 0.1605, 0.8395, 0.0911]], "relaxed_in": "r²SCAN", "starting_structure": "a calculated one from the Alexandria database"}, "ground_state": {"method": "r²SCAN", "program": "our DFT code", "energy_above_hull_meV_per_atom": 13, "magnetic_order": "none"}, "run_times": {"this_property": ["Our DFT code, r²SCAN single point with Bader charges (15 atoms, 5×5×5 k-mesh): 23 s on 4 vCPUs (Intel Xeon)."]}}